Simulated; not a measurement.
{"molecule": "ZrCl3(OPh)", "what": "How trichloro(phenoxo)zirconium ionises, takes up an electron and breaks into ions, in the gas", "formula": "C6H5Cl3OZr", "ligands": {"OPh": "phenoxo"}, "about": "Each species is calculated as one molecule in vacuum, in its lowest form found. Molecules are chosen to fill series, and some have never been made.", "series": ["The ions of MCl3(OPh), in the gas", "The ions of ZrCl3X, in the gas", "Ions by the loss of Cl from MCl3(OPh), in the gas", "Ions by the loss of Cl from ZrCl3X, in the gas", "Ions by the loss of OPh from MCl3(OPh), in the gas", "Ions by the loss of X from ZrCl3X, in the gas"], "method": {"program": "PySCF 2.15.1, with density fitting. Our own code converges most of its orbitals, by direct minimisation, moves the atoms, and does some of its sums in a faster order.", "structures": "Relaxed in ωB97X-D3(BJ) and def2-TZVP (def2-SVP on C and H past 12 atoms), with core potentials beyond Kr, and with diffuse s and p functions for an anion. Differences of its forces gave the harmonic vibrations. Hirshfeld's charges and spins rest on spherical, spin-restricted Hartree–Fock atoms in their ground configurations, with fractional fillings.", "search": "A neutral's shapes, conformers and spins were searched with the learned potential OrbMol-v2, and then with DFT. Each ion was relaxed in its likely spins, first in def2-SVP, from the neutral's structure, from forms that the potential proposed and, with up to 8 atoms, from stretched and bent ones. It's the lowest form that any start reached, even if its bonds changed. Other isomers weren't searched for, and may lie lower.", "energies": "Differences of single points on those structures, with all electrons and scalar relativity (X2C), in x2c-TZVPPall with diffuse s, p and d functions (on H, x2c-TZVPall with a diffuse s). Each electronic state is the lowest found in ωB97X-D3(BJ), and the other methods start from it. Open shells are unrestricted, and so is a singlet where that was found to lower it. The main method is ωB97M-V, whose VV10 term is added after convergence, and B2GP-PLYP is a double hybrid. Each species has the spin that is lowest in ωB97M-V, unless all three other functionals put another lower. PBE0, and r²SCAN more so, tend to spread a hole or an extra electron too widely, which makes such ions too stable. An anion counts only if it holds its electron, in ωB97M-V and at its own structure, since the energy of one that doesn't depends on the basis.", "shared_terms": "Every method's value includes the same spin–orbit shift, from two-component X2C with Boettger's screening, in a split-valence basis, with 30% exact and 70% non-collinear Slater exchange, whose spin part is scaled where a transition metal's spin would otherwise change. In tests that scaling itself lowered a state by up to 0.14 eV (2% of an ionisation energy), and which states had it isn't recorded. The shift can also miss much of a degenerate level's lowering, which matters most in small radicals of heavy metals. Adiabatic values and thresholds are for 0 K, with the same unscaled zero-point energies. Vertical ones have none. An affinity is positive where the anion lies below the neutral.", "neutrals_whose_search_was_refined_in_PBE0-D3(BJ)_in_dft": ["ZrCl3(OPh)", "ZrCl3", "OPh"]}, "checks_against_measurements": ["On 24 measured vertical ionisation energies of transition metals' compounds (d⁰ and d¹⁰ halides and oxides, metallocenes and two carbonyls), ωB97M-V is off by a mean of 0.22 eV (2.3%), which passes the limit of 5% that was set beforehand, as do its trends. It had no case like this one, so this counts as unchecked.", "On 23 measured adiabatic ionisation energies of transition metals' compounds (small oxides, carbonyls, Cp compounds and three monofluorides), ωB97M-V is off by a mean of 0.22 eV (2.9%), which passes the limit of 5% that was set beforehand, as do its trends. It had no case like this one, so this counts as unchecked.", "On 36 measured adiabatic electron affinities of transition metals' compounds (mostly oxides and carbonyls, with only two halides), ωB97M-V is off by a mean of 0.20 eV (9.8%), which passes the limit of 12% that was set beforehand, as do its trends. It had no case like this one, so this counts as unchecked.", "On 14 measured vertical detachment energies (two thirds of them of metal halides' closed-shell anions), ωB97M-V is off by a mean of 0.13 eV (2.7%), but that is too few to judge. It gave no value for 1 more. Its mean signed error is -2.0%, and its largest is 0.22 eV. Its differences between related molecules are 17% off, and 5 of the 5 that are clearly not zero have the right sign. The other methods' mean errors are PBE0-D3(BJ) 11.1% on 14, r²SCAN-D4 15.0% on 14, B2GP-PLYP-D3(BJ) 5.4% on 14, CCSD(T) 1.2% on 14.", "On 16 measured thresholds of dissociative ionisation (of halomethanes, three hydrides and three carbonyls), ωB97M-V is off by a mean of 0.25 eV (2.1%), which passes the limit of 3% that was set beforehand, as do its trends. It had no case like this one, so this counts as unchecked.", "Vertical affinities and the other thresholds have no check of their own."], "check_of_the_search": "120 of these molecules, of up to 25 atoms, were drawn at random and calculated again from other starts, with twice the search. Of 63 main-group ones, 59 kept their ionisation energies and adiabatic affinity within 0.05 eV (about 0.5% of an ionisation energy), and in 1 a value changed by over 0.2 eV or only one search found the ion. Of 57 with a transition metal, 54 kept their ionisation energies and adiabatic affinity within 0.05 eV (about 0.5% of an ionisation energy), and in none a value changed by over 0.2 eV or only one search found the ion.", "check_in_a_second_code": "Psi4 1.11 repeated ωB97M-V's single points for 56 small molecules drawn at random, from its own first guess and with no search for the electronic state. Of 99 adiabatic ionisation energies and affinities, 88 agree within 0.02 eV (about 0.2% of an ionisation energy, or 1% of an affinity), and 9 differ by over 0.1 eV. In 8 of those Psi4's total energies are the higher, as they would be if it stopped in a higher state. The median difference is 0.3 meV. ", "doubts": ["Some of these results are doubtful; see the notes after them."], "ionisation": {"vertical_ionisation_energy": {"eV": {"ωB97M-V": 8.93, "PBE0-D3(BJ)": 8.85, "r²SCAN-D4": 8.76, "B2GP-PLYP-D3(BJ)": 9.01}, "agreement": "They agree on its sign, and span 0.25 eV (3% of ωB97M-V's).", "of_which_eV": {"spin–orbit": 0.0}}, "adiabatic_ionisation_energy": {"eV": {"ωB97M-V": 8.46, "PBE0-D3(BJ)": 8.4, "r²SCAN-D4": 8.34, "B2GP-PLYP-D3(BJ)": 8.58}, "agreement": "They agree on its sign, and span 0.24 eV (3% of ωB97M-V's).", "of_which_eV": {"zero-point": -0.02, "spin–orbit": 0.0}}, "the_ion's_relaxation_from_the_neutral's_structure_in_ωB97M-V_eV": -0.45, "the_orbital_that_is_emptied_in_ωB97M-V": {"percent_on": {"C 2p": 81, "O 2p": 13}, "rms_radius_Å": 2.1, "without_that_electron_it_is_a": "doublet"}}, "attachment": {"vertical_electron_affinity": {"eV": {"ωB97M-V": 0.6, "PBE0-D3(BJ)": 0.65, "r²SCAN-D4": 0.61, "B2GP-PLYP-D3(BJ)": 0.44}, "agreement": "They agree on its sign, and span 0.21 eV (35% of ωB97M-V's).", "of_which_eV": {"spin–orbit": 0.0}}, "adiabatic_electron_affinity": {"eV": {"ωB97M-V": 1.37, "PBE0-D3(BJ)": 1.3, "r²SCAN-D4": 1.28, "B2GP-PLYP-D3(BJ)": 1.22}, "agreement": "They agree on its sign, and span 0.15 eV (11% of ωB97M-V's).", "of_which_eV": {"zero-point": 0.04, "spin–orbit": 0.0}}, "anion's_vertical_detachment_energy": {"eV": {"ωB97M-V": 2.24, "PBE0-D3(BJ)": 2.16, "r²SCAN-D4": 2.08, "B2GP-PLYP-D3(BJ)": 2.07}, "agreement": "They agree on its sign, and span 0.17 eV (8% of ωB97M-V's).", "of_which_eV": {"spin–orbit": 0.0}}, "the_ion's_relaxation_from_the_neutral's_structure_in_ωB97M-V_eV": -0.73, "the_extra_electron's_orbital_in_the_relaxed_anion_in_ωB97M-V": {"percent_on": {"Zr 4d": 69, "Zr 5s": 12, "Cl 3p": 9, "beyond the free atoms' filled and partly filled shells": 7}, "rms_radius_Å": 1.7, "without_that_electron_it_is_a": "singlet"}}, "breaking": {"a_threshold_is": "The least energy that an electron has to bring, for two parts at rest in their lowest forms. An ion can appear later than that, since no barrier or rate of breaking is calculated, and attachment happens only at the molecule's resonances, which aren't calculated either. A negative threshold means that the step gives out energy. To break a bond into neutrals or an ion pair, an electron usually has to excite the molecule first, which can take several eV more than the energy given. Only the breaks that are listed were calculated, and another, such as one within a ligand or the loss of H2 or HX, may need less.", "breaks": [{"parts": [{"species": "ZrCl2(OPh)", "name": "dichloro(phenoxo)zirconium", "spins": {"ZrCl2(OPh)": "doublet", "ZrCl2(OPh)⁺": "singlet", "ZrCl2(OPh)⁻": "singlet"}, "in_ωB97M-V_eV": {"adiabatic ionisation energy": 7.18, "adiabatic electron affinity": 1.22}}, {"species": "Cl", "name": "chlorine atom", "spins": {"Cl": "doublet", "Cl⁺": "triplet", "Cl⁻": "singlet"}, "in_ωB97M-V_eV": {"adiabatic ionisation energy": 12.99, "adiabatic electron affinity": 3.59}}], "thresholds": [{"bond dissociation energy at 0 K": "ZrCl3(OPh) → ZrCl2(OPh) + Cl", "eV": {"ωB97M-V": 4.95, "PBE0-D3(BJ)": 4.94, "r²SCAN-D4": 5.01, "B2GP-PLYP-D3(BJ)": 5.03}, "agreement": "They agree on its sign, and span 0.09 eV (2% of ωB97M-V's).", "of_which_eV": {"zero-point": -0.05, "spin–orbit": -0.04}}, {"dissociative ionisation": "e⁻ + ZrCl3(OPh) → ZrCl2(OPh)⁺ + Cl + 2 e⁻", "eV": {"ωB97M-V": 12.14, "PBE0-D3(BJ)": 12.03, "r²SCAN-D4": 12.05, "B2GP-PLYP-D3(BJ)": 12.11}, "agreement": "They agree on its sign, and span 0.11 eV (1% of ωB97M-V's).", "of_which_eV": {"zero-point": -0.03, "spin–orbit": -0.04}, "dissociation_energy_of_ZrCl3(OPh)⁺_into_these_in_ωB97M-V_eV": 3.68}, {"dissociative ionisation": "e⁻ + ZrCl3(OPh) → ZrCl2(OPh) + Cl⁺ + 2 e⁻", "eV": {"ωB97M-V": 17.94, "PBE0-D3(BJ)": 17.92, "r²SCAN-D4": 18.04, "B2GP-PLYP-D3(BJ)": 17.91}, "agreement": "They agree on its sign, and span 0.13 eV (1% of ωB97M-V's).", "of_which_eV": {"zero-point": -0.05, "spin–orbit": -0.01}, "dissociation_energy_of_ZrCl3(OPh)⁺_into_these_in_ωB97M-V_eV": 9.48}, {"dissociative attachment": "e⁻ + ZrCl3(OPh) → ZrCl2(OPh)⁻ + Cl", "eV": {"ωB97M-V": 3.73, "PBE0-D3(BJ)": 3.9, "r²SCAN-D4": 3.93, "B2GP-PLYP-D3(BJ)": 3.87}, "agreement": "They agree on its sign, and span 0.20 eV (5% of ωB97M-V's).", "of_which_eV": {"zero-point": -0.07, "spin–orbit": -0.04}, "dissociation_energy_of_ZrCl3(OPh)⁻_into_these_in_ωB97M-V_eV": 5.1}, {"dissociative attachment": "e⁻ + ZrCl3(OPh) → ZrCl2(OPh) + Cl⁻", "eV": {"ωB97M-V": 1.37, "PBE0-D3(BJ)": 1.42, "r²SCAN-D4": 1.44, "B2GP-PLYP-D3(BJ)": 1.52}, "agreement": "They agree on its sign, and span 0.15 eV (11% of ωB97M-V's).", "of_which_eV": {"zero-point": -0.05, "spin–orbit": 0.0}, "dissociation_energy_of_ZrCl3(OPh)⁻_into_these_in_ωB97M-V_eV": 2.74}, {"ion pair": "e⁻ + ZrCl3(OPh) → ZrCl2(OPh)⁺ + Cl⁻ + e⁻", "eV": {"ωB97M-V": 8.55, "PBE0-D3(BJ)": 8.51, "r²SCAN-D4": 8.48, "B2GP-PLYP-D3(BJ)": 8.6}, "agreement": "They agree on its sign, and span 0.12 eV (1% of ωB97M-V's).", "of_which_eV": {"zero-point": -0.03, "spin–orbit": 0.0}}]}, {"parts": [{"species": "ZrCl3", "name": "zirconium trichloride", "spins": {"ZrCl3": "doublet", "ZrCl3⁺": "singlet", "ZrCl3⁻": "singlet"}, "in_ωB97M-V_eV": {"adiabatic ionisation energy": 7.89, "adiabatic electron affinity": 1.42}}, {"species": "OPh", "name": "phenoxyl radical", "spins": {"OPh": "doublet", "OPh⁺": "singlet", "OPh⁻": "singlet"}, "in_ωB97M-V_eV": {"adiabatic ionisation energy": 8.56, "adiabatic electron affinity": 2.2}}], "thresholds": [{"bond dissociation energy at 0 K": "ZrCl3(OPh) → ZrCl3 + OPh", "eV": {"ωB97M-V": 4.18, "PBE0-D3(BJ)": 4.12, "r²SCAN-D4": 4.09, "B2GP-PLYP-D3(BJ)": 4.53}, "agreement": "They agree on its sign, and span 0.44 eV (11% of ωB97M-V's).", "of_which_eV": {"zero-point": -0.1, "spin–orbit": 0.0}}, {"dissociative ionisation": "e⁻ + ZrCl3(OPh) → ZrCl3⁺ + OPh + 2 e⁻", "eV": {"ωB97M-V": 12.07, "PBE0-D3(BJ)": 11.93, "r²SCAN-D4": 11.87, "B2GP-PLYP-D3(BJ)": 12.36}, "agreement": "They agree on its sign, and span 0.49 eV (4% of ωB97M-V's).", "of_which_eV": {"zero-point": -0.09, "spin–orbit": 0.0}, "dissociation_energy_of_ZrCl3(OPh)⁺_into_these_in_ωB97M-V_eV": 3.61}, {"dissociative ionisation": "e⁻ + ZrCl3(OPh) → ZrCl3 + OPh⁺ + 2 e⁻", "eV": {"ωB97M-V": 12.74, "PBE0-D3(BJ)": 12.83, "r²SCAN-D4": 12.86, "B2GP-PLYP-D3(BJ)": 12.92}, "agreement": "They agree on its sign, and span 0.18 eV (1% of ωB97M-V's).", "of_which_eV": {"zero-point": -0.08, "spin–orbit": 0.0}, "dissociation_energy_of_ZrCl3(OPh)⁺_into_these_in_ωB97M-V_eV": 4.29}, {"dissociative attachment": "e⁻ + ZrCl3(OPh) → ZrCl3⁻ + OPh", "eV": {"ωB97M-V": 2.76, "PBE0-D3(BJ)": 2.83, "r²SCAN-D4": 2.81, "B2GP-PLYP-D3(BJ)": 3.23}, "agreement": "They agree on its sign, and span 0.47 eV (17% of ωB97M-V's).", "of_which_eV": {"zero-point": -0.13, "spin–orbit": 0.0}, "dissociation_energy_of_ZrCl3(OPh)⁻_into_these_in_ωB97M-V_eV": 4.13}, {"dissociative attachment": "e⁻ + ZrCl3(OPh) → ZrCl3 + OPh⁻", "eV": {"ωB97M-V": 1.99, "PBE0-D3(BJ)": 1.96, "r²SCAN-D4": 1.94, "B2GP-PLYP-D3(BJ)": 2.13}, "agreement": "They agree on its sign, and span 0.19 eV (10% of ωB97M-V's).", "of_which_eV": {"zero-point": -0.14, "spin–orbit": 0.0}, "dissociation_energy_of_ZrCl3(OPh)⁻_into_these_in_ωB97M-V_eV": 3.36}, {"ion pair": "e⁻ + ZrCl3(OPh) → ZrCl3⁺ + OPh⁻ + e⁻", "eV": {"ωB97M-V": 9.87, "PBE0-D3(BJ)": 9.78, "r²SCAN-D4": 9.71, "B2GP-PLYP-D3(BJ)": 9.96}, "agreement": "They agree on its sign, and span 0.25 eV (3% of ωB97M-V's).", "of_which_eV": {"zero-point": -0.12, "spin–orbit": 0.0}}]}], "notes": ["In ωB97M-V the lowest dissociative ionisation here is e⁻ + ZrCl3(OPh) → ZrCl3⁺ + OPh + 2 e⁻, at 12.07 eV. Another is lower in B2GP-PLYP-D3(BJ).", "In ωB97M-V the lowest dissociative attachment here is e⁻ + ZrCl3(OPh) → ZrCl2(OPh) + Cl⁻, at 1.37 eV. It's the lowest in the other methods too."]}, "structures": [{"species": "ZrCl3(OPh)", "spin": "singlet", "in_ωB97X-D3(BJ)": {"parts": [{"part": "Zr", "count": 1, "Hirshfeld_charge_e": 0.7}, {"part": "Cl", "count": 3, "distances_Å": {"Zr–Cl": 2.333}, "Hirshfeld_charge_e": -0.19}, {"part": "OPh", "count": 1, "distances_Å": {"Zr–O": 1.882}, "Hirshfeld_charge_e": -0.13}], "angles_degrees": {"Cl–Zr–Cl": [110], "Cl–Zr–O": [108, 109]}, "zero_point_energy_eV": 2.703, "atoms_Å": "Zr 0.000 0.000 0.000; Cl 1.273 0.695 1.827; Cl -1.661 -1.487 0.690; Cl -0.951 1.839 -1.078; C 2.774 -2.536 -1.735; C 3.595 -3.151 -2.680; C 3.583 -2.727 -4.011; C 2.743 -1.679 -4.397; C 1.917 -1.055 -3.462; C 1.940 -1.491 -2.137; O 1.133 -0.884 -1.217; H 2.771 -2.855 -0.690; H 4.251 -3.970 -2.372; H 4.228 -3.212 -4.748; H 2.729 -1.342 -5.437; H 1.254 -0.234 -3.746"}}, {"species": "ZrCl3(OPh)⁺", "spin": "doublet", "⟨S²⟩_in_ωB97M-V": 0.77, "starts_relaxed": {"by the learned potential": 24, "by DFT": 3}, "in_ωB97X-D3(BJ)": {"parts": [{"part": "Zr", "count": 1, "Hirshfeld_charge_e": 0.76, "Hirshfeld_spin": 0.02}, {"part": "Cl", "count": 3, "distances_Å": {"Zr–Cl": 2.289}, "Hirshfeld_charge_e": -0.1, "Hirshfeld_spin": 0.01}, {"part": "OPh", "count": 1, "distances_Å": {"Zr–O": 2.025}, "Hirshfeld_charge_e": 0.57, "Hirshfeld_spin": 0.97}], "angles_degrees": {"Cl–Zr–Cl": [111, 112, 113], "Cl–Zr–O": [105, 108]}, "zero_point_energy_eV": 2.68, "atoms_Å": "Zr 0.000 0.000 0.000; Cl 1.177 1.096 1.629; Cl -1.625 -1.371 0.851; Cl -0.855 1.465 -1.548; C 2.791 -2.832 -1.759; C 3.545 -3.347 -2.781; C 3.553 -2.705 -4.049; C 2.789 -1.529 -4.286; C 2.026 -0.995 -3.282; C 2.011 -1.639 -1.991; O 1.302 -1.155 -1.034; H 2.753 -3.290 -0.768; H 4.142 -4.250 -2.629; H 4.158 -3.123 -4.858; H 2.816 -1.057 -5.272; H 1.422 -0.094 -3.422"}}, {"species": "ZrCl3(OPh)⁻", "spin": "doublet", "⟨S²⟩_in_ωB97M-V": 0.75, "starts_relaxed": {"by the learned potential": 24, "by DFT": 3}, "in_ωB97X-D3(BJ)": {"parts": [{"part": "Zr", "count": 1, "Hirshfeld_charge_e": 0.43, "Hirshfeld_spin": 0.84}, {"part": "Cl", "count": 3, "distances_Å": {"Zr–Cl": 2.439}, "Hirshfeld_charge_e": -0.34, "Hirshfeld_spin": 0.04}, {"part": "OPh", "count": 1, "distances_Å": {"Zr–O": 1.994}, "Hirshfeld_charge_e": -0.4, "Hirshfeld_spin": 0.04}], "angles_degrees": {"Cl–Zr–Cl": [98, 100, 135], "Cl–Zr–O": [96, 99, 137]}, "zero_point_energy_eV": 2.661, "atoms_Å": "Zr 0.000 0.000 0.000; Cl 0.741 -0.595 2.246; Cl -2.129 -0.038 -1.181; Cl 0.324 2.407 0.168; C 3.015 -2.458 -0.379; C 4.100 -3.251 -0.750; C 4.137 -3.880 -2.000; C 3.062 -3.703 -2.878; C 1.970 -2.912 -2.520; C 1.935 -2.277 -1.264; O 0.889 -1.529 -0.920; H 2.971 -1.971 0.599; H 4.930 -3.383 -0.048; H 4.991 -4.500 -2.285; H 3.074 -4.189 -3.859; H 1.125 -2.767 -3.198"}}], "notes_on_the_results": {"doubts": ["The methods disagree on the spin of ZrCl3⁻: the triplet is lower in PBE0-D3(BJ), by up to 0.02 eV. The relaxed ZrCl3⁻ is taken as the singlet in every method.", "In the reference determinant of B2GP-PLYP-D3(BJ), ZrCl3⁻ is a mixture of spins (⟨S²⟩ is 0.62, against 0.00 for a pure singlet), which makes B2GP-PLYP-D3(BJ) less sure.", "In the reference determinant of B2GP-PLYP-D3(BJ), OPh is a mixture of spins (⟨S²⟩ is 0.97, against 0.75 for a pure doublet), which makes B2GP-PLYP-D3(BJ) less sure."]}, "run_times": ["ωB97X-D3(BJ) relaxations of a neutral species, with its vibrations, and its single points in four functionals and with spin–orbit coupling, and its ions at that structure, its Hartree–Fock orbitals and its dipole in small fields, in PySCF (16 atoms): 819 s on 16 vCPUs (AMD EPYC).", "search over the ions' shapes, conformers and spins, with the learned potential OrbMol-v2, 4 runs (4 to 16 atoms): 20 to 71 s each on 4 vCPUs (AMD EPYC).", "ωB97X-D3(BJ) relaxations of a cation, with its vibrations, and its single points in four functionals and with spin–orbit coupling, in PySCF (16 atoms): 951 s on 16 vCPUs (AMD EPYC).", "ωB97X-D3(BJ) relaxations of an anion, with its vibrations, and its single points in four functionals and with spin–orbit coupling, in PySCF (16 atoms): 1,902 s on 16 vCPUs (AMD EPYC).", "search over shapes, conformers and spins, with the learned potential OrbMol-v2 (15 atoms): 27 s on 4 vCPUs (Intel Xeon).", "ωB97X-D3(BJ) relaxations of a neutral species, with its vibrations, and its single points in four functionals and with spin–orbit coupling, and its ions at that structure, its Hartree–Fock orbitals and its dipole in small fields, in PySCF, 2 runs (12 to 15 atoms): 668 to 2,216 s each on 8 vCPUs (AMD EPYC).", "ωB97X-D3(BJ) relaxations of a cation, with its vibrations, and its single points in four functionals and with spin–orbit coupling, in PySCF, 2 runs (12 to 15 atoms): 761 to 1,106 s each on 8 vCPUs (AMD EPYC).", "ωB97X-D3(BJ) relaxations of an anion, with its vibrations, and its single points in four functionals and with spin–orbit coupling, in PySCF, 2 runs (12 to 15 atoms): 886 to 3,754 s each on 8 vCPUs (AMD EPYC).", "ωB97X-D3(BJ) relaxations of a neutral species, with its vibrations, and its single points in four functionals and with spin–orbit coupling, and its ions at that structure, its Hartree–Fock orbitals and its dipole in small fields, in PySCF, 2 runs (1 to 4 atoms): 20 to 479 s each on 4 vCPUs (AMD EPYC).", "ωB97X-D3(BJ) relaxations of a cation, with its vibrations, and its single points in four functionals and with spin–orbit coupling, in PySCF, 2 runs (1 to 4 atoms): 14 to 255 s each on 4 vCPUs (AMD EPYC).", "ωB97X-D3(BJ) relaxations of an anion, with its vibrations, and its single points in four functionals and with spin–orbit coupling, in PySCF, 2 runs (1 to 4 atoms): 13 to 1,141 s each on 4 vCPUs (AMD EPYC)."]}